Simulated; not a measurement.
{"formula": "V3Al", "space_group": "Pm-3n", "property": "surface energy and work function", "of": {"face": "(1 1 0)", "terminations": ["2 V, with V at 0.77 Å beneath it as cut", "2 Al, with 2 V at 0.89 Å beneath it as cut"]}, "method": {"name": "r²SCAN on a slab", "program": "dft", "known_error": "In our r²SCAN tests on four faces of Fe and Ni, work functions were 0.25 to 1.0 eV too low, and Fe's mean surface energy matched measurement; other magnets' are untested."}, "notes": ["The surface stress is rough: in our test on one face of a metal, it went from 0.8 to 1.9 N/m with the mesh and the thickness.", "The moments are sizes, for each element's outermost atoms, however deep those lie. Each is within a sphere whose radius is about 0.4 of its atom's shortest bond, so a change in that bond at the face changes the value by that alone.", "The cut breaks 36.3 V–Al (2.68 to 2.74 Å) and 30.3 V–V (2.42 to 3.08 Å) bonds per nm², for the two new faces together.", "The slab's two sides differ, so its energy and stress are their means, and any pair of numbers is in the order of the terminations.", "The slab is bare and stoichiometric. A learned potential (PET-OMat) chose its cut and starting positions, from which r²SCAN relaxed it, with its middle held. A reconstruction may have been missed, and no other thickness was tried.", "The remaining notes are on the crystal's structure and ground state.", "A real form can lie above another if it is made at high pressure or temperature. DFT can also misrank two forms, as r²SCAN puts rutile above anatase, and hcp Co above bcc.", "r²SCAN can give a metal moments that are too large, or that the real one lacks, and can choose the wrong order."], "caution": "Some of these results are doubtful; see the notes after them.", "structure": {"cell": {"a": 4.843}, "sites": [["V", "6c", 0.25, 0, 0.5], ["Al", "2a", 0, 0, 0]], "relaxed_in": "r²SCAN", "starting_structure": "a calculated one from the Materials Project", "slab": {"atoms": 24, "thickness_A": 10.3, "surface_cell": {"a": 4.84, "b": 6.82, "gamma": 89.3}}}, "values": {"mean_surface_energy_J_per_m2": 2.49, "work_function_eV": [3.79, 4.39], "mean_tensile_surface_stress_averaged_over_directions_N_per_m": 2.1, "outer_atoms_move_out_from_slab_middle_A": [{"V": -0.06}, {"Al": -0.08}], "moment_within_spheres_of_topmost_atoms_μB": [{"V": 2.09}, {"V": 1.48}], "their_moment_within_spheres_in_the_crystal_μB": [{"V": 1.17}, {"V": 1.17}]}, "ground_state": {"method": "r²SCAN", "program": "dft", "energy_above_hull_meV_per_atom": 96, "magnetic_order": "antiferromagnetic"}, "notes_on_the_results": {"notes": ["The slab was started in the crystal's magnetic order, and no other was tried, but the spins of some V atoms near a face turned over.", "Another cut of this face gives 2.48 J/m², as the mean of its two sides.", "Another cut of this face, which the learned potential puts about as low or lower, wasn't calculated to the end or failed a check.", "The remaining notes are on the crystal's structure and ground state.", "The crystal lies 96 meV per atom above another structure of this formula, one from our own calculations in space group Fm-3m.", "In its magnetic order, a distortion strains the crystal by up to 0.9% and shifts atoms by up to 0.06 Å, which is averaged out in the structure that is given."]}, "run_times": {"this_property": ["The learned potential PET-OMat, first guess at the structure, which DFT may not use (8 atoms): 7 s on 4 vCPUs (Intel Xeon).", "The learned potential PET-OMat, screening and relaxations of candidate slabs, 3 runs (at most 96 atoms): from 50 s (1 face) to 1.8 min (8 faces) on 16 vCPUs (Intel Xeon), summing to 3.5 min.", "r²SCAN relaxation in a fixed cell, 4 runs (spin-polarised, cell with vacuum): from 16 min (24 atoms, 64 k-points, 12 steps) to 79 min (48 atoms, 24 k-points, 8 steps) on 16 vCPUs, summing to 3.6 h.", "r²SCAN relaxation in a fixed cell (64 atoms, 24 k-points, spin-polarised, cell with vacuum, 8 steps): 3.5 h on 32 vCPUs (AMD EPYC).", "r²SCAN single point, 10 runs (spin-polarised): from 3.6 min (8 atoms, 2,016 k-points) to 54 min (48 atoms, 48 k-points, cell with vacuum) on 16 vCPUs (AMD EPYC), summing to 2.7 h.", "r²SCAN relaxation in a fixed cell, with its SCF unconverged, 4 runs (spin-polarised, cell with vacuum): from 58 min (48 atoms, 25 k-points) to 2.5 h (64 atoms, 24 k-points) on 16 vCPUs (AMD EPYC), summing to 6.8 h.", "r²SCAN relaxation in a fixed cell, unfinished (48 atoms, 25 k-points, spin-polarised, cell with vacuum): 5.0 h on 32 vCPUs (AMD EPYC).", "r²SCAN relaxation in a fixed cell, out of memory (64 atoms, 24 k-points, spin-polarised, cell with vacuum): 5 s on 32 vCPUs (AMD EPYC).", "Together these used 483 vCPU-hours.", "These runs were for 7 cuts of its faces together."]}}